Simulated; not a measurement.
{"formula": "Bi4O3(BO3)2", "space_group": "P2_1/c", "property": "relaxed structure and ground state", "method": {"name": "r²SCAN+D4", "program": "dft", "in_general": "The crystal is relaxed with density functional theory in a plane-wave PAW code, using r²SCAN+D4, with spin. That is r²SCAN, a meta-GGA functional, with the D4 correction for dispersion forces. DFT starts from a learned potential's guess (PET-MAD or PET-OMat) where that lies near the starting structure, and from the starting structure too where the guess goes far. A few collinear magnetic orders are tried wherever a moment survives, and the relaxation keeps the starting symmetry unless such an order lowers it. All this is at 0 K, for perfectly ordered crystals, without zero-point energy, spin–orbit coupling or a Hubbard U. D4 adds an attraction between pairs of atoms, whose strength goes by their elements, their numbers of neighbours and their estimated charges, and a term for triples. For many elements the pairs' strength can change abruptly with the number of neighbours, which put steps of up to 40 meV per atom in the energies of their measured crystals as we scaled the cells. Such steps turned up with Be, Na, Mg, K, Ca, Cr, Mn, Fe, Co, Ni, Rb, Sr, Tc, Ru, Pd, In, Sn, Cs, Ba, Eu, Re, Os, Tl and Pb, though seldom with some of them. Smaller ones, of up to about 7 meV per atom, also turned up with some of the other elements, most often Mo and W.", "caveats": ["Spin–orbit coupling, which is left out, may narrow this gap. In our tests on 266 insulators with bismuth, pooled over methods from PBE and r²SCAN to hybrids and G₀W₀, it took 0.45 eV off the gap in the median, and up to 1.7."]}, "values": {"volume_Å3_per_atom": 13.47, "density_g_per_cm3": 8.23, "formation_energy_eV_per_atom": -1.809, "band_gap_eV": 3.28, "least_direct_gap_eV": 3.28, "magnetic_order": "none"}, "structure": {"cell": {"a": 11.096, "b": 6.597, "c": 11.045, "beta": 91.02}, "sites": [["Bi", "4e", 0.0034, 0.0746, 0.1592], ["Bi", "4e", 0.1567, 0.5612, 0.0197], ["Bi", "4e", 0.306, 0.0463, 0.9917], ["Bi", "4e", 0.491, 0.0174, 0.3462], ["B", "4e", 0.2512, 0.2336, 0.7662], ["B", "4e", 0.2754, 0.7449, 0.2454], ["O", "4e", 0, 0.6022, 0.8934], ["O", "4e", 0.1167, 0.601, 0.5042], ["O", "4e", 0.1597, 0.6784, 0.2209], ["O", "4e", 0.177, 0.2295, 0.8664], ["O", "4e", 0.2122, 0.1843, 0.1584], ["O", "4e", 0.3131, 0.7084, 0.861], ["O", "4e", 0.3528, 0.7405, 0.6483], ["O", "4e", 0.3641, 0.1545, 0.7832], ["O", "4e", 0.4214, 0.1556, 0.514]], "relaxed_in": "r²SCAN+D4", "starting_structure": "a measured one from the Crystallography Open Database", "before_relaxation": {"space_group": "P2_1/c", "cell": {"a": 11.107, "b": 6.627, "c": 11.044, "beta": 91.04}, "sites": [["Bi", "4e", 0.0022, 0.0768, 0.1592], ["Bi", "4e", 0.157, 0.5622, 0.0187], ["Bi", "4e", 0.3053, 0.0476, 0.9915], ["Bi", "4e", 0.492, 0.0177, 0.3469], ["B", "4e", 0.2514, 0.2352, 0.7668], ["B", "4e", 0.2712, 0.742, 0.2476], ["O", "4e", 0.0024, 0.6053, 0.8942], ["O", "4e", 0.1194, 0.6055, 0.502], ["O", "4e", 0.16, 0.6795, 0.2197], ["O", "4e", 0.1788, 0.2291, 0.8674], ["O", "4e", 0.2108, 0.1861, 0.1593], ["O", "4e", 0.3112, 0.7092, 0.8597], ["O", "4e", 0.353, 0.7461, 0.6465], ["O", "4e", 0.3642, 0.1565, 0.7818], ["O", "4e", 0.4203, 0.1528, 0.5125]]}}, "measured": ["Measured at an unlisted temperature: a = 11.107 Å, b = 6.627 Å, c = 11.044 Å and β = 91.04° (Hyman and Perloff, Acta Crystallographica B, 1972; COD 2105402). The relaxed volume is 0.5% smaller. In the measured cell, the relaxed fractional coordinates put every atom within 0.06 Å of its measured place."], "notes_on_the_results": {"notes": ["Relaxed Bi₄O₃(BO₃)₂: space group P2_1/c, 60 atoms in the primitive cell, 13.47 Å³ per atom, 8.23 g/cm³", "Neighbours: Bi1 has 7 O (5 at 2.21 to 2.44 and 2 at 2.84 Å) [2 more O at 3.20 to 3.23 Å]. Bi2 has 8 O (4 at 2.23 to 2.35 and 4 at 2.67 to 2.98 Å) [1 more O at 3.27 Å]. Bi3 has 7 O at 2.31 to 2.66 Å. Bi4 has 6 O at 2.14 to 2.67 Å [1 more O at 3.15 Å]. B1 and B2 have 3 O at 1.37 to 1.39 Å. O1 has 4 Bi (3 at 2.21 to 2.27 and 1 at 2.84 Å). O2 has 4 Bi at 2.23 to 2.44 Å. O3 has 1 B at 1.38 Å and 2 Bi at 2.35 and 2.36 Å. O4 has 1 B at 1.39 Å and 3 Bi (1 at 2.31, 1 at 2.78 and 1 at 2.84 Å). O5 has 1 B at 1.37 Å and 3 Bi (1 at 2.32, 1 at 2.43 and 1 at 2.98 Å). O6, O7 and O8 have 1 B at 1.37 to 1.39 Å and 3 Bi at 2.36 to 2.89 Å. O9 has 3 Bi (1 at 2.14, 1 at 2.22 and 1 at 2.36 Å). The shortest Bi–B distance is 2.84 Å and Bi–Bi 3.41 Å.", "Formation energy: −1.809 eV per atom, from rhombohedral Bi (space group R-3m), α-rhombohedral B (space group R-3m) and O₂ molecules.", "Magnetism: no moments survive from a start with parallel spins.", "Band gap (r²SCAN+D4): 3.28 eV, direct, at Γ. Spin–orbit coupling, which is left out, may narrow this gap. In our tests on 266 insulators with bismuth, pooled over methods from PBE and r²SCAN to hybrids and G₀W₀, it took 0.45 eV off the gap in the median, and up to 1.7."]}, "run_times": {"this_calculation": ["The learned potential PET-MAD, first guess at the structure, which DFT may not use (60 atoms): 16 s on 4 vCPUs (AMD EPYC).", "r²SCAN+D4 single point, 2 runs (60 atoms): 28 s (12 k-points, spin-polarised) and 31 s (54 k-points) on 16 vCPUs (AMD EPYC).", "r²SCAN+D4 relaxation (60 atoms, 12 k-points, 9 steps): 41 s on 16 vCPUs (Intel Xeon).", "r²SCAN+D4 single point with band energies, 2 runs (60 atoms, 12 k-points): 12 s (bands at 5 k-points) and 49 s (bands at 58 k-points) on 16 vCPUs (AMD EPYC).", "Together these used 44 vCPU-minutes."]}}